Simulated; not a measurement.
{"formula": "RbCdNpTe3", "space_group": "P2_1/m", "property": "band gap", "method": {"name": "HSE06, without phonons or spin–orbit coupling", "program": "dft", "known_error": "We have no test on such magnets, and in our tests on four magnetic dioxides of actinides HSE06 missed the measured gap by 0.3 eV on average."}, "notes": ["Spin–orbit coupling, which is left out, splits the 5f bands of neptunium, and may change this gap markedly.", "The remaining notes are on the crystal's structure and ground state.", "A partly filled 5f shell has several states in r²SCAN, and a calculation can end in one that is up to 0.1 eV per atom above the lowest, with another gap and another ranking of the magnetic orders.", "The ground state's moments on neptunium are the spins alone, without the orbital moments that spin–orbit coupling brings. The real moments on neptunium, and their order, may be quite different, or they may vanish.", "r²SCAN+rVV10 can choose the wrong magnetic order, or give one to a crystal that really has none."], "caution": "Some of these results are doubtful; see the notes after them.", "values": {"band_gap_eV": 1.64, "gap_type": "direct", "valence_top_at": "Γ", "conduction_bottom_at": "Γ", "least_direct_gap_eV": 1.64, "band_gap_with_spin_orbit_eV": null}, "structure": {"cell": {"a": 9.668, "b": 4.588, "c": 10.7, "beta": 106.95}, "sites": [["Rb", "2e", 0.2142, 0.25, 0.2476], ["Cd", "2e", 0.0843, 0.25, 0.6109], ["Np", "2e", 0.6763, 0.25, 0.1375], ["Te", "2e", 0.0996, 0.25, 0.8744], ["Te", "2e", 0.5363, 0.25, 0.8356], ["Te", "2e", 0.7763, 0.25, 0.4616]], "relaxed_in": "r²SCAN+rVV10", "starting_structure": "a calculated one from the Alexandria database"}, "ground_state": {"method": "r²SCAN+rVV10", "program": "dft", "energy_above_hull_meV_per_atom": 22, "band_gap_eV": 0.99, "band_gap_with_spin_orbit_eV": 0.71, "magnetic_order": "ferromagnetic", "kind_of_order_is_decided_in_this_method": false}, "notes_on_the_results": {"notes": ["Both edges belong to the majority spin.", "HSE06's state is the lower of two that were found with the d or f orbitals filled differently, by 15 meV per atom.", "HSE06 with spin–orbit coupling isn't set up here for magnets. The change that the coupling makes in r²SCAN+rVV10 would leave a gap of 1.36 eV, but what it does to this partly filled shell there needn't hold in HSE06.", "The remaining notes are on the crystal's structure and ground state.", "The magnetic order is undecided, since the lowest states are too close to rank with confidence.", "The gap depends on the order: in r²SCAN+rVV10 and on the same k-points, another state, with opposed spins and no net moment, has a gap that is 0.11 eV wider.", "A run with spin–orbit coupling can settle in several states, so it was started both afresh and from the saved density of a run without the coupling. The start from the density gives the values with the coupling, since it ended 181 meV per Np atom below the fresh start, which had a gap of 0.29 eV. These starts can't rule out a still lower state. Each run that read the density was on the DFT code, and its time includes a repeat of the run that saved it."]}, "run_times": {"this_property": ["HSE06 single point with band energies, 2 runs (12 atoms, 18 k-points, bands at 7 k-points, spin-polarised): 11 min each on 16 vCPUs (Intel Xeon).", "PBEsol+U single point, 2 runs (12 atoms, 8 k-points, spin-polarised): 24 s to 3.8 min each on 4 vCPUs (Intel Xeon).", "PBEsol+U search for the lowest filling of the orbitals (12 atoms, 8 k-points, spin-polarised, light settings): 4.5 min on 4 vCPUs (Intel Xeon).", "Together these used 6.7 vCPU-hours."]}}